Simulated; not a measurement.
{"formula": "MgZnTe2", "space_group": "P-4m2", "property": "point defect", "of": {"defect": "interstitial Mg"}, "method": {"name": "r²SCAN+rVV10 supercell at one k-point, searched from several starting structures in PBEsol, corrected for its size, and set against HSE06's band edges", "program": "VASP 6.6.1, with our DFT code for the band edges and the permittivity, and pydefect 0.10.1 for the correction"}, "notes": ["Charges from +2 to −2 were calculated, in a supercell of 48 atoms whose images lie 11.7 Å apart. There, at one mean-value k-point, away from Γ, VASP relaxed ten defect structures with PBEsol, and then, with r²SCAN+rVV10, the best at each charge that the defect held. A relaxation stops, often at its first step in the second functional, once it is predicted to gain under 4 meV more in the first or 8 meV in the second, and that gain is counted. One that runs out of steps may have up to 50 meV left. The size correction (after Kumagai and Oba) uses a static permittivity of 8.6 to 8.8 by axis.", "Only its likeliest places were calculated, so a lower one may have been missed. Only the nearest neighbours are listed, so longer bonds may be left out. HSE06 often makes so wide a gap too narrow, by a few tenths of an eV or, in the widest, by over 2 eV, so levels may lie further from one edge or both than is given, and one just inside the true gap may be missed. The edges' error also passes into the formation energies of charged states, and of those with a shallow or localised carrier.", "The remaining notes are on the crystal's structure and ground state.", "The gap in r²SCAN+rVV10 is typically 20 to 30% too narrow, by our tests.", "With spin–orbit coupling a gap in r²SCAN+rVV10 is usually too narrow, so it needn't be nearer the real one than the gap without."], "caution": "Some of these results are doubtful; see the notes after them.", "values": {"host_band_gap_eV": 2.54, "stable_charges": null, "transition_levels": [{"charges": "+2/+1", "above_valence_band_eV": 2.25, "below_conduction_band_eV": 0.29}, {"charges": "+1/0", "above_valence_band_eV": null, "below_conduction_band_eV": null}], "formation_energy_with_fermi_level_at_valence_band_top_eV": {"+2": -0.85, "+1": 1.4, "0": null}, "formation_energy_with_fermi_level_in_mid_gap_eV": 1.69, "growth_for_these_energies": {"favours_the_defect": "most", "chemical_potentials_from_elements_at_0_K_eV": {"Mg": -0.99}, "in_equilibrium_with": ["the phases into which the crystal would decompose, in its place", "elemental Zn", "solid MgTe from the Materials Project", "solid ZnTe from the Materials Project"]}, "opposite_growth": {"chemical_potentials_from_elements_at_0_K_eV": {"Mg": -1.97}, "in_equilibrium_with": ["the phases into which the crystal would decompose, in its place", "solid MgTe from the Materials Project", "solid MgTe₂ from the Materials Project"], "adds_to_formation_energy_eV": 0.98}, "unpaired_electrons": {"+2": 0, "+1": 1}}, "structure": {"cell": {"a": 4.409, "c": 6.319}, "sites": [["Mg", "1a", 0, 0, 0], ["Zn", "1c", 0.5, 0.5, 0.5], ["Te", "2g", 0, 0.5, 0.2651]], "relaxed_in": "r²SCAN+rVV10", "starting_structure": "a calculated one, made by putting other elements into a structure from the Materials Project or the Crystallography Open Database and relaxing it with the learned potential PET-OMat"}, "ground_state": {"method": "r²SCAN+rVV10", "program": "our DFT code", "energy_above_hull_meV_per_atom": 21, "magnetic_order": "none"}, "notes_on_the_results": {"notes": ["Aligned by the mean electrostatic potential, HSE06's valence-band top lies 0.27 eV below r²SCAN+rVV10's, and its conduction-band bottom 0.17 eV above r²SCAN+rVV10's, whose gap is 2.11 eV with the supercell's settings. These values leave out spin–orbit coupling, which narrows the ground state's gap by 0.26 eV. Unless it is said below, a deep level stays put while those edges move, so its depth changes by that edge's shift.", "The level (+1/0) isn't given: a further electron may well be held like the one before it, but this method can't show how deeply. At a charge of +1 the electron has a wide orbital made of the band's own states, so that electron's energy is counted from the conduction-band bottom, and moves with it from r²SCAN to HSE06.", "At a charge of +2, it has 4 Te at 2.78 Å, 2 Zn at 3.23 Å and 4 Mg at 3.28 Å. At a charge of +1, with one unpaired electron and 61% of the atoms' spin on one Mg and four Zn, it has 4 Te at 2.82 Å, 2 Zn at 3.16 to 3.20 Å and 4 Mg at 3.24 Å. At a charge of −2, it has 2 Zn at 2.55 to 2.84 Å, 3 Te at 2.84 to 2.98 Å and 4 Mg at 3.09 to 3.26 Å, and one Zn atom has moved 1.9 Å off its site.", "These energies put the crystal 21 meV per atom above its competing phases of other formulas, which is within the functional's error, so it is taken as level with them, which narrows the chemical potentials' range or fixes them. From its element at 0 K, whatever else that would form, it costs 0.99 eV less.", "The following capture's numbers are only for information, and aren't settled, since a carrier has a wide orbital, which so small a cell confines. At a charge of +1 the defect can capture a hole from the valence-band top, which frees 2.25 eV. The atoms then move, by 1.9 amu^½ Å in mass-weighted distance, and give 0.24 eV to phonons, so the emission peaks at 2.02 eV. Of that relaxation, 0.10 eV is the correction for the cell's size, mostly for the ions' polarisation beyond it. The motion and its forces are only those within the cell. By the forces that set off that motion, the phonons' mean energy is 22 meV, and so the Huang–Rhys factor is 11. That makes the band 0.17 eV wide at half its height in the cold, and 0.27 eV at 300 K. The two states' parabolas cross 4.3 eV up, which is the classical barrier to capture without light. Any error in HSE06's gap passes into these energies.", "At a charge of −2 the defect has more electrons than its kind usually holds. The extra electrons may be trapped on the host's atoms beside it, and no run shows whether they would be lower if trapped far away.", "These further numbers aren't settled. By r²SCAN+rVV10's own states, at +2, +1, 0, −1 and −2, (+1/−2) lies 0.06 eV below the conduction-band bottom, and (+1/0) lies 0.04 eV inside the conduction band. A carrier in a wide orbital is counted from its band edge there, and moves with it from r²SCAN to HSE06. The energy of so spread an electron depends on the cell. At its one k-point, the perfect crystal's lowest empty level lies 0.60 eV above the conduction-band bottom.", "A charge more negative than 0 would be unusual for this defect, and isn't counted. Whether a charge more negative than 0 is stable isn't known, since that turns on an energy that this method can't give.", "These numbers aren't settled, and are only for information. The charges that came out stable are +2, +1 and −2. With the Fermi level at the valence-band top, the formation energy came out at 3.91 eV or less at a charge of 0, 6.55 eV at −1 and 8.84 eV at −2. A bound isn't a run's energy, but that of the next charge with a weakly bound carrier added. Counted from the valence-band top, the runs put the level (+1/−2) at 2.48 eV.", "With the Fermi level less than 0.43 eV above the valence-band top its energy is below zero, so it would form until it had pushed the Fermi level back.", "The remaining notes are on the crystal's structure and ground state.", "Another structure of this formula, one from Alexandria in space group I-42d, lies 6 meV per atom below the crystal."], "on_the_method": {"known_error": "This sort of defect wasn't checked systematically, but donors' levels deeper than 0.1 eV were 0.4 eV from measured ones on average, and anion vacancies' 0.6 eV; formation energies were 0.5 eV off for Schottky and Frenkel pairs, nearly all in halides, and a like calculation of neutral oxygen vacancies was 0.8 eV off."}}, "run_times": {"this_property": ["Our DFT code, r²SCAN single point, 2 runs (4 atoms): 5 s (72 k-points) and 7 s (294 k-points) on 4 vCPUs (AMD EPYC).", "Our DFT code, r²SCAN single point with band energies, 2 runs (4 atoms, 72 k-points): 5 s (bands at 10 k-points) and 9 s (bands at 63 k-points) on 4 vCPUs (AMD EPYC).", "Our DFT code, HSE06 single point with band energies (4 atoms, 72 k-points, bands at 2 k-points): 29 s on 16 vCPUs (AMD EPYC).", "Our DFT code, r²SCAN single point with band energies (4 atoms, 245 k-points, bands at 4 k-points): 4 s on 4 vCPUs (Intel Xeon 6975P-C).", "Our DFT code, r²SCAN DFPT Γ-point phonons, permittivity and Born charges with their ground state (4 atoms, 108 k-points, 256-point k-mesh for the density and further k-points of its own for the field's response): 42 s on 4 vCPUs (Intel Xeon 6975P-C).", "pydefect, finite-size charge corrections, 14 runs: 2 to 3 s each on 4 vCPUs, summing to 37 s.", "Its runs, timed or not, include those on the perfect crystal, and any on an element, but not those behind its hull of competing phases."]}}